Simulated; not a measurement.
{"formula": "In(IO3)3", "space_group": "P6_3", "property": "band gap under pressure", "method": {"name": "r²SCAN, from cells of slightly less and more volume with the shape and atoms relaxed, at 0 K", "program": "dft", "known_error": "In our tests of r²SCAN on nine mostly stiff crystals without moments, the gap's dE/d ln V was on average 1.0 eV from the measured one and its dE/dP 7 meV per GPa, though a soft crystal's error per GPa can be many times that."}, "notes": ["The slopes leave out spin–orbit coupling, which can change them.", "The remaining notes are on the crystal's structure and ground state.", "A real form can lie above another if it is made at high pressure or temperature. DFT can also misrank two forms, as r²SCAN puts rutile above anatase, and hcp Co above bcc.", "The gap in r²SCAN is typically 20 to 30% too narrow, by our tests."], "caution": "The crystal's structure or ground state is in some doubt; see the notes after the results.", "values": {"gap_slope_with_pressure_meV_per_GPa": -67.8, "gap_slope_with_log_volume_eV": 1.66, "least_direct_gap_slope_with_log_volume_eV": 1.43, "hydrostatic_bulk_modulus_GPa": 24.4}, "structure": {"cell": {"a": 9.617, "c": 5.29}, "sites": [["In", "2b", "1/3", "2/3", 0], ["I", "6c", 0.0191, 0.3342, 0.6401], ["O", "6c", 0.0558, 0.2289, 0.8841], ["O", "6c", 0.12, 0.5389, 0.7743], ["O", "6c", 0.1822, 0.714, 0.2415]], "relaxed_in": "r²SCAN", "starting_structure": "a measured one from the Crystallography Open Database"}, "ground_state": {"method": "r²SCAN", "program": "dft", "energy_above_hull_meV_per_atom": 9, "band_gap_eV": 4.07, "band_gap_with_spin_orbit_eV": 4.01, "magnetic_order": "none"}, "notes_on_the_results": {"notes": ["With 2% less and more volume (steps of 0.02 in ln V), and the shape and atoms relaxed, the pressure changes by +0.51 and −0.46 GPa, which is a bulk modulus of 24.4 GPa. Each 1% of volume changes a by 0.05% and c by 0.89%.", "The r²SCAN gap changes by −32 meV when squeezed and by +35 meV when stretched, so dE/d ln V is 1.66 eV and dE/dP is −67.8 meV per GPa.", "The least direct gap changes by −27 meV when squeezed and by +30 meV when stretched, so its dE/d ln V is 1.43 eV and its dE/dP is −58.4 meV per GPa.", "The remaining notes are on the crystal's structure and ground state.", "The crystal lies 9 meV per atom above another structure of this formula, a measured one (COD 4503557) in space group R-3."]}, "run_times": {"this_property": ["r²SCAN relaxation in a fixed cell, 5 runs (26 atoms, 112 k-points): from 17 s (3 steps) to 63 s (6 steps) on 16 vCPUs, summing to 2.9 min.", "r²SCAN single point with band energies, 3 runs (26 atoms, 45 k-points, bands at 30 k-points): 15 to 19 s each on 16 vCPUs (AMD EPYC), summing to 49 s.", "Together these used 60 vCPU-minutes."]}}